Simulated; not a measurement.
{"formula": "MnRuSi2", "space_group": "Pmma", "property": "Mössbauer parameters", "of": {"nucleus": "99Ru"}, "method": {"name": "r²SCAN", "program": "dft", "known_error": "In our tests its isomer shifts missed 11 measured ones by 0.06 mm/s on average, of a range of 1.9."}, "notes": ["The parameters are for atoms at rest. Velocities are for the γ ray of 89.4 keV. The coupling is eQVzz, for the excited level's tabulated quadrupole moment Q of +231 mb (Stone, IAEA, INDC(NDS)-0833, 2021).", "The hyperfine field rests on the calculated magnetic order, leaves out its orbital and dipolar parts, which can be as large, and isn't given as a value. In our tests on two oxides, with parallel spins, it was 0.9 and 2.9 times the measured one.", "The isomer shift is against Ru metal, from the density at the nucleus by a straight line that is fitted to the measured shifts of 11 sites. Four of those are complex ions, which we calculated in salts of our own choice. We haven't compared this nucleus's calculated couplings with measured ones.", "The gradients are those of the magnetic state, whose order, uneven filling of the orbitals or slight distortion can give a site a gradient or an asymmetry that the structure's symmetry forbids.", "The remaining notes are on the crystal's structure and ground state.", "r²SCAN can give a metal moments that are too large, or that the real one lacks, and can choose the wrong order."], "caution": "Some of these results are doubtful; see the notes after them.", "structure": {"cell": {"a": 4.034, "b": 2.856, "c": 8.022}, "sites": [["Mn", "2e", 0.25, 0, 0.1207], ["Ru", "2e", 0.25, 0, 0.6281], ["Si", "2f", 0.25, 0.5, 0.3624], ["Si", "2f", 0.25, 0.5, 0.8854]], "relaxed_in": "r²SCAN", "starting_structure": "a calculated one from the Alexandria database"}, "values": {"sites": {"Ru": {"isomer_shift_mm_per_s": -0.38, "quadrupole_coupling_mm_per_s": -0.04, "Vzz_1e21_V_per_m2": -0.52, "asymmetry": 0.36, "Vzz_axis": "along b", "contact_hyperfine_field_T": null}}}, "ground_state": {"method": "r²SCAN", "program": "dft", "energy_above_hull_meV_per_atom": 141, "magnetic_order": "ferromagnetic"}, "notes_on_the_results": {"notes": ["At Ru, a coarser mesh of k-points changes the quadrupole coupling by 0.01 mm/s.", "At Ru the calculation gives a contact hyperfine field of −3.6 T, counted as positive along the crystal's net spin moment.", "By Löwdin's projections, Ru's d orbitals hold 7.62 electrons, and dxy + dx²−y² − (dxz + dyz)/2 − dz² is −0.01, with z along the axis of Vzz. These counts move charge from anions to cations, so they compare only between sites with like neighbours, and to about 0.03 electron. A positive imbalance makes Vzz more positive, but uneven p orbitals, which aren't counted, often outweigh it."]}, "run_times": {"this_property": ["r²SCAN single point with electric field gradients, 2 runs (8 atoms, spin-polarised): 29 s (2,016 k-points) and 2.0 min (4,200 k-points) on 16 vCPUs.", "r²SCAN single point (8 atoms, 1,152 k-points, spin-polarised): 22 s on 16 vCPUs (AMD EPYC).", "Together these used 45 vCPU-minutes."]}}